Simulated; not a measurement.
{"material": "amorphous SiO₂/largely crystalline HfO₂ with an oxide layer of 50% Gd and 50% La, at 10.9×10¹⁴ cations/cm²", "family": "thinner and thicker dipole layers between amorphous silica and largely crystalline hafnia", "design": {"dopant": "Gd", "codopant": "La", "share": 50, "cations": 12}, "added_cations_1e14_per_cm2": {"Gd": 5.44, "La": 5.44}, "method": "Learned potentials made this structure. NEP89 quenched the two films, and PET-MAD relaxed them, and then, with every mass set to 25 u, melted the middle of the stack at 5000 K, held it at 3200 K for 4.5 ps, cooled it to 1400 K in 9 ps and then to 100 K, and relaxed it. r²SCAN in VASP at 420 eV (PAW, Γ point, dipole correction) then relaxed it for up to 12 steps, towards 0.12 eV/Å. Atoms tagged 0 stayed where the potentials put them, and those tagged 2 moved as one body. A threshold shift is the vacuum step of a blank, which is the same stack with a layer of HfO₂, less this stack's. The learned potential is poor for open 4f shells, so it melted Y in place of Gd, and only the DFT relaxation tells the two apart. There Gd is trivalent, with its 4f electrons held in the core, so their levels are left out of the gap. Our DFT code has no PAW file of Eu, Gd or Yb with 4f in the core, so VASP calculated these cells. The undoped ones are our DFT code's. The blank's layer has as many cations as this one. What HSE06 adds to the blank is taken from a blank with eight. No cell was tested for whether bonds still join the silica to the hafnia.", "check_against_measurements": "At this dose the method failed its check. With La, Al and Y, mean shifts from the blank were 0.37 V off, where predicting no shift gives 0.29, though the three came out in the measured order. From the stack with no layer, which wasn't the check's zero, they were 0.20 V off. The measured values were interpolated or scaled from other doses, and the other elements and quantities are unchecked at this one. Measured with Gd alone, in other stacks: about −0.35 V from a cap of unknown dose, though +0.11 V without the gate's silicon overlayer (Caraveo-Frescas et al., Applied Physics Letters, 2012). Measured with La alone, in other stacks: −55 mV for each 10¹⁴/cm² (Suarez-Segovia et al., IEEE Electron Device Letters), and −0.35 V from a cap of unknown dose (Sato et al., VLSI Symposium 2008).", "limits": "There is no silicon channel, gate metal or fixed charge, and the layer was put at the interface by hand. The potentials have no explicit long-range electrostatics. PET-MAD's energies favour large dipoles more than r²SCAN's do, so it probably exaggerates differences between layers. The slab's free faces can set its gap. The melt's height is fixed by an assumed volume for each oxide, which the added thickness mostly repeats.", "note": "This is one small glass. Its step scatters from glass to glass by 0.6 to 1.2 V, depending on the layer, so only the mean of many is a prediction. A state's shares are of its weight inside VASP's PAW spheres, and another division would give other shares.", "zero_of_the_shifts": "The blank only adds HfO₂ to HfO₂, which should shift nothing, yet its vacuum step lies 0.41 ± 0.05 V from that of the stack with no layer, for an unknown cause. So the zero of these shifts is unsure by about that much, and those from the blank were mostly more negative than the measured ones.", "threshold_shift_of_all_cells_V": {"mean": -0.717, "standard_error": 0.077, "cells": 127, "mean_from_the_stack_with_no_layer": -0.307}, "r2SCAN": {"vacuum_step_hafnia_less_silica_eV": -2.554, "slab_gap_eV": 3.387, "highest_filled_state_shares": {"O": 0.95, "Si": 0.01, "Hf": 0.0, "La": 0.0, "Gd": 0.04}, "lowest_empty_state_shares": {"O": 0.14, "Si": 0.0, "Hf": 0.86, "La": 0.0, "Gd": 0.0}, "threshold_shift_V": 0.761, "largest_force_left_eV_per_angstrom": 0.097, "dopants": {"Gd": {"effective_coordination_number": 5.26, "oxygen_bond_angstrom": 2.276, "share_of_its_oxygens_on_Si": 0.75, "share_of_its_oxygens_on_Hf": 0.29}, "La": {"effective_coordination_number": 4.83, "oxygen_bond_angstrom": 2.396, "share_of_its_oxygens_on_Si": 0.42, "share_of_its_oxygens_on_Hf": 0.54}}, "Si_O_Si_bridges": 37, "oxygens_on_one_Si": 22, "O_O_bonds": 0}, "structure_from_the_learned_potentials": {"cell_angstrom": [10.5, 10.5, 31.0], "elements": "O O O O O O Si Si Si O O O Si O Si Si Si Si O O O O O Si O O O Si O O Si O O O Si O O O Si O O Si O O O O O Si Si O Si O O O O O Si O O Si O Si O Si Si Si O O Si O O O O Hf Hf O Hf Hf O O Hf O O O Hf O O O O O O O Hf O Hf O O O O O Hf Hf O O O Hf Hf Hf O Hf O Hf O O O Hf O Hf O O O O O Hf O O O O O Hf O O Hf O Hf O O O Hf O O Hf Hf O La O O O La La La Gd O O O O O Gd La Gd Gd Gd O O Gd O O La O O O O O O", "tags": "110011000000110100011000011101011011011011000001000010111000010101010111122221121222212121222121212221222112111121121212212111122212111111112212111111111111111111111111111111", "positions_angstrom": [[0.021, 6.261, 12.569], [1.001, 3.502, 11.208], [2.245, 6.961, 5.983], [9.739, 0.756, 5.196], [9.293, 1.048, 9.629], [6.742, 9.304, 10.552], [4.377, 3.445, 6.764], [8.325, 4.834, 6.545], [2.793, 5.748, 6.911], [3.972, 4.904, 6.132], [1.731, 2.239, 8.835], [9.006, 8.667, 5.524], [4.418, 1.239, 11.391], [5.957, 1.708, 11.552], [6.05, 4.673, 8.773], [7.744, 9.004, 11.836], [5.438, 9.182, 6.601], [8.047, 7.608, 6.321], [8.058, 1.578, 6.967], [3.608, 5.65, 10.922], [4.305, 8.029, 10.264], [2.16, 9.079, 7.734], [0.265, 2.458, 6.773], [9.608, 6.411, 8.556], [4.755, 3.789, 8.325], [6.901, 3.949, 9.913], [2.321, 2.566, 14.086], [10.131, 0.084, 10.534], [3.973, 8.956, 5.925], [8.3, 4.873, 12.229], [6.451, 1.424, 6.845], [8.638, 2.04, 12.597], [8.866, 8.669, 17.126], [10.213, 9.863, 7.404], [9.195, 6.185, 11.693], [1.087, 9.548, 17.371], [1.187, 9.284, 5.326], [5.65, 6.125, 9.327], [3.897, 2.324, 13.918], [9.506, 5.06, 7.657], [9.44, 6.072, 10.11], [8.913, 5.023, 17.03], [5.422, 9.258, 8.244], [1.712, 4.614, 7.383], [3.032, 2.526, 6.651], [6.487, 8.022, 6.194], [5.645, 2.652, 6.133], [4.113, 6.537, 9.676], [9.346, 2.083, 6.107], [3.34, 6.514, 8.224], [2.411, 8.58, 6.198], [6.914, 4.845, 7.392], [7.057, 9.476, 13.205], [8.411, 7.38, 7.93], [0.472, 9.384, 9.863], [9.168, 9.84, 11.652], [1.673, 2.271, 10.454], [0.404, 7.352, 8.327], [8.251, 6.157, 5.608], [1.647, 2.975, 7.405], [6.047, 0.08, 6.041], [1.462, 8.912, 15.87], [5.942, 1.275, 8.378], [8.564, 3.545, 13.224], [10.173, 9.781, 5.782], [5.243, 9.267, 9.83], [8.738, 3.546, 5.623], [4.352, 10.484, 10.41], [0.667, 8.96, 8.347], [7.13, 3.526, 14.003], [4.076, 0.95, 12.972], [4.993, 1.967, 15.046], [10.35, 1.15, 20.965], [2.018, 4.47, 24.271], [9.015, 4.464, 24.277], [0.266, 0.328, 23.98], [0.272, 7.053, 25.373], [7.09, 8.182, 21.673], [5.56, 9.598, 22.183], [7.27, 5.579, 23.992], [8.998, 10.482, 20.126], [7.27, 0.33, 23.986], [5.521, 5.91, 25.804], [0.251, 3.05, 23.788], [3.768, 1.8, 25.372], [9.048, 9.22, 22.019], [2.017, 0.66, 25.79], [2.05, 6.439, 18.441], [5.515, 3.098, 25.757], [0.118, 9.132, 19.876], [2.027, 8.353, 25.736], [3.786, 8.302, 23.784], [0.263, 1.802, 25.372], [7.962, 6.515, 21.238], [3.776, 7.055, 25.372], [0.272, 3.997, 19.945], [9.022, 8.35, 25.75], [7.236, 9.311, 19.988], [2.022, 5.913, 25.796], [2.01, 3.1, 25.738], [5.522, 9.715, 24.268], [0.446, 8.204, 21.652], [9.018, 0.655, 25.797], [3.771, 0.33, 23.978], [5.526, 8.352, 25.747], [7.029, 3.008, 21.638], [5.711, 0.283, 20.174], [5.521, 4.464, 24.28], [0.406, 9.819, 14.949], [3.77, 3.31, 21.642], [1.955, 9.491, 22.115], [10.494, 2.724, 17.648], [5.513, 0.655, 25.795], [10.472, 1.754, 15.996], [3.692, 4.591, 20.11], [7.266, 1.801, 25.379], [7.587, 1.234, 20.843], [9.017, 9.714, 24.27], [2.312, 1.968, 21.244], [9.025, 5.908, 25.801], [3.776, 3.051, 23.791], [5.02, 4.561, 17.355], [3.774, 5.577, 23.987], [9.5, 10.426, 16.475], [9.455, 0.918, 18.336], [5.544, 4.284, 22.217], [8.373, 3.538, 17.365], [9.009, 3.098, 25.755], [7.264, 3.048, 23.794], [2.02, 9.719, 24.264], [0.025, 6.557, 20.48], [0.268, 5.576, 23.986], [3.81, 8.447, 21.64], [1.944, 4.353, 22.154], [0.515, 2.84, 21.668], [9.025, 3.89, 22.026], [8.76, 5.943, 18.393], [7.867, 0.477, 15.524], [1.899, 5.509, 20.109], [5.322, 7.262, 21.08], [0.266, 8.301, 23.787], [7.274, 7.055, 25.379], [8.984, 5.152, 20.314], [7.276, 8.299, 23.789], [1.937, 0.337, 19.441], [3.25, 2.274, 10.924], [2.314, 7.096, 21.331], [9.951, 3.743, 14.006], [3.686, 6.416, 16.006], [0.391, 1.479, 13.68], [7.014, 7.842, 15.679], [0.208, 5.744, 14.722], [0.907, 0.954, 11.188], [0.779, 7.413, 16.019], [0.037, 4.695, 16.894], [5.583, 6.425, 14.397], [2.288, 5.536, 14.352], [5.975, 5.098, 12.842], [6.126, 2.669, 16.984], [2.4, 4.654, 12.38], [6.748, 1.125, 13.696], [7.338, 1.867, 9.858], [4.36, 3.695, 13.124], [5.626, 7.311, 17.269], [0.073, 7.573, 18.139], [5.21, 1.939, 21.247], [2.995, 8.674, 15.556], [5.655, 5.834, 19.074], [1.705, 2.191, 18.304], [7.266, 4.077, 19.974], [8.096, 7.395, 11.947], [5.574, 1.085, 18.468], [8.494, 5.891, 15.748], [3.949, 9.718, 20.09]]}, "structure_after_r2SCAN": {"cell_angstrom": [10.5, 10.5, 31.0], "elements": "O O O O O O Si Si Si O O O Si O Si Si Si Si O O O O O Si O O O Si O O Si O O O Si O O O Si O O Si O O O O O Si Si O Si O O O O O Si O O Si O Si O Si Si Si O O Si O O O O Hf Hf O Hf Hf O O Hf O O O Hf O O O O O O O Hf O Hf O O O O O Hf Hf O O O Hf Hf Hf O Hf O Hf O O O Hf O Hf O O O O O Hf O O O O O Hf O O Hf O Hf O O O Hf O O Hf Hf O La O O O La La La Gd O O O O O Gd La Gd Gd Gd O O Gd O O La O O O O O O", "tags": "110011000000110100011000011101011011011011000001000010111000010101010111122221121222212121222121212221222112111121121212212111122212111111112212111111111111111111111111111111", "positions_angstrom": [[-0.097, 6.419, 12.436], [0.821, 3.576, 11.14], [2.245, 6.961, 5.983], [9.739, 0.756, 5.196], [9.437, 1.203, 9.518], [6.677, 9.596, 10.531], [4.377, 3.445, 6.764], [8.325, 4.834, 6.545], [2.793, 5.748, 6.911], [3.972, 4.904, 6.132], [1.731, 2.239, 8.835], [9.006, 8.667, 5.524], [4.292, 1.396, 11.303], [5.824, 1.846, 11.435], [6.05, 4.673, 8.773], [7.683, 9.303, 11.806], [5.438, 9.182, 6.601], [8.047, 7.608, 6.321], [8.058, 1.578, 6.967], [3.582, 5.817, 10.981], [4.355, 8.108, 10.259], [2.16, 9.079, 7.734], [0.265, 2.458, 6.773], [9.608, 6.411, 8.556], [4.755, 3.789, 8.325], [6.958, 3.958, 9.864], [2.023, 2.84, 13.868], [10.168, 0.198, 10.469], [3.973, 8.956, 5.925], [7.985, 5.245, 12.226], [6.451, 1.424, 6.845], [8.312, 2.418, 12.541], [8.54, 9.203, 17.001], [10.213, 9.863, 7.404], [9.025, 6.403, 11.627], [0.745, 10.129, 17.212], [1.187, 9.284, 5.326], [5.629, 6.102, 9.397], [3.607, 2.616, 13.807], [9.506, 5.06, 7.657], [9.316, 6.104, 10.087], [8.555, 5.611, 16.958], [5.422, 9.258, 8.244], [1.712, 4.614, 7.383], [3.032, 2.526, 6.651], [6.487, 8.022, 6.194], [5.645, 2.652, 6.133], [4.112, 6.617, 9.672], [9.346, 2.083, 6.107], [3.34, 6.514, 8.224], [2.411, 8.58, 6.198], [6.914, 4.845, 7.392], [6.996, 9.766, 13.182], [8.411, 7.38, 7.93], [0.432, 9.411, 9.864], [9.09, 10.157, 11.604], [1.594, 2.37, 10.434], [0.404, 7.352, 8.327], [8.251, 6.157, 5.608], [1.647, 2.975, 7.405], [6.047, 0.08, 6.041], [1.115, 9.476, 15.708], [5.942, 1.275, 8.378], [8.213, 3.913, 13.209], [10.173, 9.781, 5.782], [5.182, 9.425, 9.807], [8.738, 3.546, 5.623], [4.201, 10.584, 10.386], [0.667, 8.96, 8.347], [6.786, 3.879, 13.992], [3.968, 1.225, 12.922], [4.599, 2.298, 15.034], [10.005, 1.842, 20.842], [1.672, 5.134, 24.114], [8.669, 5.128, 24.12], [-0.08, 0.993, 23.822], [-0.074, 7.718, 25.215], [6.749, 8.856, 21.529], [5.22, 10.27, 22.05], [6.923, 6.243, 23.835], [8.661, 11.155, 20.046], [6.923, 0.994, 23.829], [5.175, 6.574, 25.646], [-0.095, 3.715, 23.631], [3.422, 2.465, 25.215], [8.717, 9.938, 21.901], [1.67, 1.325, 25.632], [1.782, 7.068, 18.33], [5.169, 3.762, 25.6], [-0.225, 9.798, 19.761], [1.68, 9.018, 25.578], [3.439, 8.967, 23.627], [-0.083, 2.466, 25.214], [7.753, 7.249, 21.21], [3.43, 7.72, 25.215], [-0.072, 4.691, 19.856], [8.676, 9.015, 25.592], [6.908, 9.995, 19.869], [1.676, 6.578, 25.638], [1.664, 3.764, 25.581], [5.176, 10.38, 24.111], [0.116, 8.87, 21.505], [8.672, 1.32, 25.64], [3.425, 0.994, 23.82], [5.18, 9.016, 25.59], [6.679, 3.689, 21.495], [5.396, 0.969, 20.027], [5.175, 5.129, 24.123], [-0.012, 10.325, 14.815], [3.436, 3.971, 21.496], [1.619, 10.153, 21.977], [10.094, 3.276, 17.492], [5.167, 1.32, 25.638], [10.115, 2.266, 15.879], [3.359, 5.247, 19.981], [6.92, 2.466, 25.222], [7.247, 1.926, 20.706], [8.671, 10.379, 24.113], [1.967, 2.658, 21.092], [8.678, 6.572, 25.644], [3.43, 3.715, 23.634], [4.676, 5.21, 17.172], [3.427, 6.242, 23.83], [9.163, 10.969, 16.397], [9.122, 1.502, 18.232], [5.19, 4.947, 22.089], [8.004, 4.124, 17.276], [8.663, 3.763, 25.598], [6.918, 3.713, 23.637], [1.674, 10.384, 24.107], [-0.281, 7.226, 20.334], [-0.078, 6.24, 23.829], [3.484, 9.134, 21.484], [1.618, 5.03, 22.022], [0.185, 3.52, 21.52], [8.679, 4.57, 21.912], [8.391, 6.549, 18.304], [7.501, 0.898, 15.482], [1.576, 6.171, 19.993], [5.008, 7.955, 20.927], [-0.08, 8.965, 23.629], [6.928, 7.72, 25.222], [8.654, 5.838, 20.234], [6.929, 8.964, 23.632], [1.585, 0.985, 19.307], [3.168, 2.47, 10.87], [1.993, 7.793, 21.168], [9.613, 4.132, 13.964], [3.402, 7.032, 15.797], [0.025, 1.867, 13.507], [6.747, 8.429, 15.492], [-0.066, 6.178, 14.664], [0.92, 1.026, 11.198], [0.489, 7.952, 15.878], [-0.322, 5.269, 16.843], [5.255, 6.925, 14.216], [2.018, 5.857, 14.331], [5.588, 5.52, 12.677], [5.759, 3.31, 16.752], [2.069, 4.95, 12.329], [6.401, 1.466, 13.637], [7.389, 1.874, 9.868], [4.099, 3.992, 13.062], [5.294, 7.942, 17.082], [-0.246, 8.162, 18.021], [4.875, 2.628, 21.088], [2.637, 9.304, 15.322], [5.277, 6.488, 18.882], [1.306, 2.835, 18.192], [6.918, 4.819, 19.898], [8.069, 7.718, 11.841], [5.302, 1.767, 18.338], [8.157, 6.439, 15.643], [3.623, 10.425, 19.967]]}, "run_times": ["melt and quench of 2 cells with the learned potential PET-MAD, 64 runs (174 atoms): 2,532 to 4,941 s each on 4 vCPUs (AMD EPYC, Intel Xeon).", "r²SCAN relaxation in VASP, 127 runs (174 atoms): 2,236 to 8,205 s each on 16 vCPUs (AMD EPYC, Intel Xeon).", "HSE06 single point in VASP, 4 runs (174 atoms): 1,864 to 2,504 s each on 16 vCPUs (AMD EPYC, Intel Xeon)."]}